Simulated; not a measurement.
{"title": "the dangling bond of (*Si)₂(*SiH)Si• taking F from HF, on Si(100)-(2×1), with one H on each dimer atom", "sort": "a dangling bond's halogenation", "process": "chemical etching, by neutral molecules or atoms in a vacuum, with no ions, light or solvent", "equation": "(*Si)₂(*SiH)Si• + HF(g) → (*Si)₂(*SiH)SiF + H(g)", "notation": "A star marks an atom that is bound to the rest of the solid, a dot a dangling bond, and (g) one molecule or atom in the gas.", "surface": "Si(100)-(2×1), with one H on each dimer atom. On the reacting Si atom, H was taken off, which leaves a dangling bond.", "molecules": ["HF, hydrogen fluoride"], "series": [{"series": "A dangling bond takes a halogen from a molecule (the surface: Si(100)-(2×1), with one H on each dimer atom; the site: 1; the atom's end groups: none; the atom's bonds to the solid: 3)", "what_changes": "the etchant", "here": "HF"}, {"series": "A dangling bond takes a halogen from a molecule (the etchant: HF; the atom's end groups: none; the atom's bonds to the solid: 3)", "what_changes": "the surface and its site", "here": "Si(100)-(2×1), with one H on each dimer atom; site 1; (*Si)₂(*SiH)Si"}], "method": {"slab": "The slab was cut from the bulk crystal, with 7 atomic layers and an H-capped back. The lowest 2 layers and their H are held. For this record DFT relaxed all but the 32 held atoms of the slab's 79 (Si₅₆H₂₃), in a periodic cell of 10.87 by 10.87 Å at 90° (1.18 nm²) that is 22.5 Å high. The cell's sides and the held atoms' places were set beforehand, with our DFT code, another plane-wave PAW code.", "dft": "Plane-wave PAW DFT in VASP 6.6.1, with a cutoff of 500 eV, a 2×2 mesh of k-points shifted from Γ by 0.5 and 0.5 of a step, Gaussian smearing of 0.01 eV and a dipole correction. Each gas is one molecule in a box, at the same cutoff. The PAW datasets are VASP's F_GW_new, H_GW and Si, whose projectors are applied in real space on slabs. Structures were converged on r²SCAN+rVV10's own forces, to 0.03 eV/Å unless a doubt says otherwise, by our optimiser, in which a learned potential only chooses the next point. Each energy is then a single point from a fresh start, with its total moment held at a whole number. Where a closed shell on a slab had orbitals that polarise easily, or a narrow gap, a start with opposed moments was tried too, and a triplet if that won, if the gap was narrow or, in r²SCAN+rVV10, if one atom had filled and empty levels close together. A molecule with a small gap was tried at other total moments. Other methods began from r²SCAN+rVV10's moments, and on a slab kept an open shell's total. The lowest state is given, and that search can miss a lower one. The values in HSE06-D3(BJ), rev-vdW-DF2 and RPBE are such single points on r²SCAN+rVV10's structures, and not those methods' own minima or saddles. RPBE has no dispersion term, so can put a state that dispersion binds, as it does a large adsorbed molecule, far too high. Short launches in RPBE start each run, seed its spins, and print the charges of r²SCAN+rVV10's orbitals, which they then hold still. Their energies and forces, of which VASP can warn, aren't used. HSE06's exact exchange is on VASP's coarser grid (PRECFOCK = Fast), which by an estimate puts about 1% of such cases off by 0.02 to 0.05 eV, or over 10% of a small value.", "search": "Paths were searched with the potential PET-MAD (PET-MAD-S 1.6, learned from r²SCAN without spin), with D3(BJ) added. From 1 choice of reacting atoms it relaxed 240 poses with the bonds half made, tried to climb from 48 of them to saddles, and drove the bonds from 78 other starts, and found 0 paths. A path, or another reaction altogether, may exist. Beside those counts, a second search from 35 new starts, with another learned potential, offered DFT no further path. The lowest product was also sought by a second search, from new starts.", "zero_point_terms": "They are harmonic, from the vibrations of 7 atoms at and around the reacting bonds, with all the others held. DFT's are from central differences of 0.03 Å, which soften the turning of an X–H, so that a free H₂'s or HF's reads up to about 200i cm⁻¹. "}, "known_errors": ["For five abstractions of H from silanes and germane by H or Br atoms in the gas, whose measured activation energies are 0.03 to 0.22 eV, r²SCAN+rVV10 and HSE06-D3(BJ) gave no barrier, and CCSD(T) on r²SCAN+rVV10's paths was 67% too low, so all missed our mark. These checks, and any counts of repeated searches, are from calculations in our DFT code, another code. The quickest 26 of 28 steps that were searched afresh in both codes had the same sort of outcome, though in one a search found only a part of the path. Their r²SCAN+rVV10 barriers and other energies differed by a mean 0.018 eV (under 2%), and by at most 0.05 eV but for two reaction energies (0.13 and 0.28 eV), whose searches probably found different products. The other 2 weren't compared.", "In a random 44 steps with a whole barrier, a harder search from another seed moved that by a mean 0.04 eV (3%), and lowered no highest saddle by over 0.05 eV, but in two it found only a barrier 0.3 or 0.5 eV (5 or 48%) higher. Of eight with a partial or stray path, it lowered one by 1.05 eV (75% of those barriers' mean). Of 11 with no barrier, it gave a saddle in one. ", "Energies are electronic ones, extrapolated to no smearing, with no zero-point, thermal or entropy terms and no spin–orbit coupling. They hold for this slab and coverage, and the slab's size wasn't varied for this case."], "doubts": ["Semilocal DFT spreads an unpaired electron too widely, which usually lowers a radical's barriers, and can remove them.", "This is the flat monohydride, whereas a wafer that was last cleaned in HF is rougher and richer in H."], "reacting_bonds": {"mechanism_searched": "The reacting Si atom takes F from the molecule, whose rest leaves as a radical. Its taking H instead wasn't searched, and may be easier.", "where_the_product's_search_began": "directly", "bonds_to_form": ["Si49–F80"], "bonds_to_break": ["F80–H81"]}, "outcome": "No path for this step was found, so the barrier is unknown. The search ended thus: “The search with the potential found no path.” The product is the lowest that a separate search with the potential found, relaxed by DFT.", "values": [{"quantity": "barrier", "definition": "No path was found.", "eV": null}, {"quantity": "reaction energy", "definition": "The energy of the products apart less that of the reactants apart. It's negative where the step releases energy.", "eV": {"r²SCAN+rVV10": 0.14, "HSE06-D3(BJ)": 0.24, "rev-vdW-DF2": 0.3, "RPBE": 0.36}, "agreement": "The slab's 3 methods with dispersion agree on the sign, and span 0.16 eV, or 114% of r²SCAN+rVV10's value. RPBE, without dispersion, has the same sign as r²SCAN+rVV10.", "zero_point_term_to_add_eV": {"r²SCAN+rVV10": -0.18}}], "states": {"about": "All of these are r²SCAN+rVV10's, unless a key names another method. An atom's number is its place in the cell, and a bonded neighbour is any atom within about 1.3 times the sum of the covalent radii, which at a saddle can be a mere contact. Stiff vibrations are the harmonic ones above 1300 cm⁻¹, of the atoms around the reacting bonds alone. An atom's moment is that within its Voronoi cell. A slab's gap and edges are those of the whole thin slab at its k-points, surface states and underside included, so they aren't the material's own. Those points omit Γ, so they can overstate even the slab's gap, and serve only to compare states. Where a molecule has no bound empty level, its LUMO is a state of its box. The dipole is the whole cell's, and is positive where its positive end is on top. Bader's charges are left out where their basins were doubtful, and on a slab with covalent bonds between like atoms, where their signs can mislead. Hirshfeld's are on another scale, and are usually several times smaller. ", "in_order": [{"state": "the surface before the step", "is": "a minimum", "stiff_vibrations_per_cm": [2160], "bonded_neighbours_Å": {"Si49": "Si41 2.34, Si48 2.34, Si52 2.40"}, "hirshfeld_charges_e": {"Si49": 0.02}, "moments_muB": {"cell": 1.0, "Si49": 0.67}, "gap_eV": {"r²SCAN+rVV10": 1.13, "HSE06-D3(BJ)": 1.47}, "band_edges_from_the_vacuum_eV": {"r²SCAN+rVV10": {"highest_filled": -5.11, "lowest_empty": -3.98}, "HSE06-D3(BJ)": {"highest_filled": -5.3, "lowest_empty": -3.83}}, "dipole_e_Å": 0.03}, {"state": "the arriving gas", "is": "a molecule of HF", "lengths_Å": {"F80–H81": 0.92}, "stiff_vibrations_per_cm": [4055], "bonded_neighbours_Å": {"F80": "H81 0.92", "H81": "F80 0.92"}, "hirshfeld_charges_e": {"F80": -0.22, "H81": 0.22}, "homo_lumo_gap_eV": {"r²SCAN+rVV10": 9.72, "HSE06-D3(BJ)": 10.73}}, {"state": "the surface after the step", "is": "a minimum", "lengths_Å": {"Si49–F80": 1.62}, "stiff_vibrations_per_cm": [2159], "bonded_neighbours_Å": {"Si49": "F80 1.62, Si41 2.35, Si48 2.35, Si52 2.41", "F80": "Si49 1.62"}, "hirshfeld_charges_e": {"Si49": 0.18, "F80": -0.2}, "gap_eV": {"r²SCAN+rVV10": 1.65, "HSE06-D3(BJ)": 2.09}, "band_edges_from_the_vacuum_eV": {"r²SCAN+rVV10": {"highest_filled": -5.44, "lowest_empty": -3.79}, "HSE06-D3(BJ)": {"highest_filled": -5.7, "lowest_empty": -3.61}}, "dipole_e_Å": -0.09}, {"state": "the leaving gas", "is": "an atom of H", "bonded_neighbours_Å": {"H81": "none"}, "hirshfeld_charges_e": {"H81": 0.0}, "moments_muB": {"molecule": 1.0, "H81": 1.0}}]}, "structures": {"about": "Positions in Å of the reacting groups and the atoms that hold them, with the vacuum along +z. The minima and saddles are r²SCAN+rVV10's. The slab is periodic in its plane, so two bonded atoms may be printed a cell apart.", "the surface before the step": "Si41 4.15 6.73 13.72; Si48 1.42 4.00 13.72; Si49 3.24 4.91 14.89; Si52 4.93 3.22 14.93", "the surface after the step": "Si41 4.15 6.73 13.71; Si48 1.42 4.00 13.72; Si49 3.23 4.92 14.91; Si52 4.94 3.22 14.93; F80 2.83 5.33 16.42"}, "run_times": ["r²SCAN+rVV10 relaxation in VASP, with the learned potential PET-MAD choosing the steps (79 atoms): 861 s on 16 vCPUs (AMD EPYC).", "r²SCAN+rVV10 single point in VASP, after a rough start in RPBE, 4 runs (79 to 80 atoms): 295 to 525 s each on 32 vCPUs (AMD EPYC, Intel Xeon).", "search for the step's paths with the learned potential PET-MAD and D3(BJ), 2 runs (81 atoms): 2,092 to 3,128 s each on 16 vCPUs (AMD EPYC, Intel Xeon).", "starts for a second search with the learned potential PET-MAD and D3(BJ), 2 runs (81 atoms): 178 to 313 s each on 8 vCPUs (AMD EPYC, Intel Xeon).", "searches for saddles and their ends with a learned potential, and not DFT, 2 runs (81 atoms): 18 to 48 s each on one shared H100.", "search for the lowest product with the learned potential PET-MAD and D3(BJ) (81 atoms): 120 s on 16 vCPUs (AMD EPYC).", "r²SCAN+rVV10 relaxation in VASP, with the learned potential PET-MAD choosing the steps, 3 runs (79 to 80 atoms): 393 to 1,224 s each on 32 vCPUs (Intel Xeon).", "r²SCAN+rVV10 relaxation of a molecule in VASP, with the learned potential PET-MAD choosing the steps, 2 runs (1 to 2 atoms): 103 to 112 s each on 8 vCPUs (AMD EPYC).", "r²SCAN+rVV10 single point of a molecule in VASP, after a rough start in RPBE, 2 runs (1 to 2 atoms): 94 to 146 s each on 8 vCPUs (AMD EPYC).", "first guesses at the step's saddles with the learned potential PET-MAD and D3(BJ) (81 atoms): 184 s on 16 vCPUs (AMD EPYC).", "relaxations with a learned potential, and not DFT (80 atoms): 9 s on one shared H100.", "checks of the proposed structures with the learned potential PET-MAD and D3(BJ) (81 atoms): 22 s on 8 vCPUs (AMD EPYC).", "rev-vdW-DF2 single point of a molecule in VASP, after a rough start in RPBE, 2 runs (1 to 2 atoms): 34 to 72 s each on 8 vCPUs (AMD EPYC).", "RPBE single point of a molecule in VASP, after a rough start in RPBE, 2 runs (1 to 2 atoms): 20 to 32 s each on 8 vCPUs (AMD EPYC, Intel Xeon).", "HSE06-D3(BJ) single point of a molecule in VASP, after a rough start in RPBE, 2 runs (1 to 2 atoms): 30 to 55 s each on 8 vCPUs (AMD EPYC).", "rev-vdW-DF2 single point in VASP, after a rough start in RPBE, 2 runs (79 to 80 atoms): 197 to 266 s each on 16 vCPUs (AMD EPYC, Intel Xeon).", "RPBE single point in VASP, after a rough start in RPBE, 2 runs (79 to 80 atoms): 141 to 236 s each on 16 vCPUs (AMD EPYC, Intel Xeon).", "HSE06-D3(BJ) single point in VASP, after a rough start in RPBE, 2 runs (79 to 80 atoms): 499 to 871 s each on 32 vCPUs (AMD EPYC).", "r²SCAN+rVV10 force constants by finite differences in VASP, 2 runs (79 to 80 atoms): 2,393 to 2,972 s each on 32 vCPUs (AMD EPYC, Intel Xeon).", "r²SCAN+rVV10 force constants by finite differences in VASP, 2 runs (1 to 2 atoms): 263 to 307 s each on 8 vCPUs (AMD EPYC)."]}